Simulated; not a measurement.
{"formula": "RuSe2", "space_group": "Pa-3", "property": "point defect", "of": {"defect": "interstitial H"}, "method": {"name": "r²SCAN supercell at one k-point, searched from several starting structures in PBEsol, corrected for its size, and set against HSE06's band edges", "program": "VASP 6.6.1, with our DFT code for the band edges and the permittivity, and pydefect 0.10.1 for the correction", "known_error": "Hydrogen's levels were 0.07 eV from measured ones on average in eight semiconductors; formation energies were 0.5 eV off for Schottky and Frenkel pairs, nearly all in halides, and a like calculation of neutral oxygen vacancies was 0.8 eV off."}, "notes": ["Charges from +1 to −1 were calculated, in a supercell of 48 atoms whose images lie 10.3 Å apart. There, at one mean-value k-point, away from Γ, VASP relaxed nine defect structures with PBEsol, and then, with r²SCAN, the best at each charge that the defect held. A relaxation stops, often at its first step in the second functional, once it is predicted to gain under 4 meV more in the first or 8 meV in the second, and that gain is counted. One that runs out of steps may have up to 50 meV left. The size correction (after Kumagai and Oba) uses a static permittivity of 21.", "This method can miss carriers that trap themselves on low-spin Co in its oxides, so it may miss one on Ru here, and a shallow level may in truth be deep.", "H₂ is taken as no richer than at 1000 K and 1 bar, and all else is at 0 K.", "Only the nearest neighbours are listed, so longer bonds may be left out."], "values": {"host_band_gap_eV": 1.26, "stable_charges": [1, 0], "transition_levels": [{"charges": "+1/0", "above_valence_band_eV": 1.25, "below_conduction_band_eV": 0.01, "kind": "shallow donor"}], "formation_energy_with_fermi_level_at_valence_band_top_eV": {"+1": 0.44, "0": 1.69}, "formation_energy_with_fermi_level_in_mid_gap_eV": 1.07, "growth_for_these_energies": {"favours_the_defect": "most", "chemical_potentials_from_elements_at_0_K_eV": {"H": -0.71}, "in_equilibrium_with": ["H₂ gas at 1000 K and 1 bar"]}}, "structure": {"cell": {"a": 5.971}, "sites": [["Ru", "4a", 0, 0, 0], ["Se", "8c", 0.3803, 0.3803, 0.3803]], "relaxed_in": "r²SCAN", "starting_structure": "a measured one from the Crystallography Open Database"}, "ground_state": {"method": "r²SCAN", "program": "our DFT code", "energy_above_hull_meV_per_atom": 0, "magnetic_order": "none"}, "notes_on_the_results": {"notes": ["Aligned by the mean electrostatic potential, HSE06's valence-band top lies 0.56 eV below r²SCAN's, and its conduction-band bottom 0.21 eV above r²SCAN's, whose gap is 0.49 eV with the supercell's settings. Unless it is said below, a deep level stays put while those edges move, so its depth changes by that edge's shift.", "The level (+1/0) is shallow: no deeper state of its electron was found by a search that began in PBEsol, and a hydrogen-like model with a calculated band mass of 0.33 free-electron masses binds it by roughly 0.01 eV.", "At a charge of +1, it has 1 Ru at 1.56 Å.", "The remaining notes are on the crystal's structure and ground state.", "At its size, the gap in r²SCAN is typically 20 to 40% too narrow, by our tests, and can be under half the real one."]}, "run_times": {"this_property": ["Our DFT code, r²SCAN single point (12 atoms, 54 k-points): 4 s on 4 vCPUs (AMD EPYC).", "Our DFT code, HSE06 single point (12 atoms, 5×5×5 k-mesh): 40 s on 16 vCPUs (Intel Xeon).", "Our DFT code, r²SCAN single point with band energies (12 atoms, 5×5×5 k-mesh, bands at 4 k-points): 4 s on 4 vCPUs (AMD EPYC).", "Our DFT code, r²SCAN DFPT Γ-point phonons, permittivity and Born charges with their ground state (12 atoms, 108 k-points, further k-points of its own for the field's response): 57 s on 16 vCPUs (AMD EPYC).", "pydefect, finite-size charge corrections, 9 runs: 1 s each on 4 vCPUs (AMD EPYC), summing to 9 s.", "Its runs, timed or not, include those on the perfect crystal, and any on an element, but not those behind its hull of competing phases."]}}